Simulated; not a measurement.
{"formula": "Sr2Rh3CuBi4", "space_group": "P-4m2", "property": "Bader charges", "method": {"name": "r²SCAN+rVV10, with Bader's analysis of the density", "program": "our DFT code", "known_error": "In our tests on over 100 crystals, our DFT code's and VASP's mean charges of an element differed by 0.01 e in the median, and by about 0.3 e at most, in perchlorates, where our DFT code's match a calculation with all the electrons."}, "notes": ["Sites are numbered by element in the order of the structure's list, and are given only where an element's atoms differ by 0.05 e or more.", "A Bader charge is not an oxidation state: in a salt it's usually smaller, and in an alloy it also counts how the atoms share the space.", "Our own script averages the atoms' charges, and gives any maximum of the density on a bond between two like atoms of a non-metal or metalloid to those atoms.", "Electrons between the atoms, as in an electride, count as an atom's unless the density has a maximum there.", "The values leave out spin–orbit coupling."], "values": {"mean_charges_e": {"Sr": 1.41, "Rh": -0.8, "Cu": -0.13, "Bi": -0.08}, "charges_of_unlike_sites_e": {"Rh1": -0.72, "Rh2": -0.83, "Bi1": 0.07, "Bi2": 0.06, "Bi3": -0.22}, "mean_basin_volumes_Å3": {"Sr": 19.9, "Rh": 23.7, "Cu": 17.6, "Bi": 27.7}}, "structure": {"cell": {"a": 4.754, "c": 10.585}, "sites": [["Sr", "2g", 0, 0.5, 0.2424], ["Rh", "1a", 0, 0, 0], ["Rh", "2g", 0, 0.5, 0.6239], ["Cu", "1b", 0.5, 0.5, 0], ["Bi", "1c", 0.5, 0.5, 0.5], ["Bi", "1d", 0, 0, 0.5], ["Bi", "2g", 0, 0.5, 0.8757]], "relaxed_in": "r²SCAN+rVV10", "starting_structure": "a calculated one from the Alexandria database"}, "ground_state": {"method": "r²SCAN+rVV10", "program": "our DFT code", "energy_above_hull_meV_per_atom": 78, "magnetic_order": "none"}, "run_times": {"this_property": ["Our DFT code, r²SCAN+rVV10 single point with Bader charges (10 atoms, 384 k-points): 63 s on 4 vCPUs (AMD EPYC)."]}}